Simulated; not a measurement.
{"formula": "Na3PSe3S", "space_group": "R3c", "property": "relaxed structure and formation energy", "method": {"name": "r²SCAN", "program": "dft", "known_error": "On compounds other than oxides and halides in our tests, it missed measured formation enthalpies by 0.06 eV per atom and volumes by 1.6% on average. Its competing phases and elements may have used any of our builds. Put on one zero, their energies agreed within 0.13 meV per atom in nine of ten, but about one magnetic run in fifty ended in another state."}, "notes": ["A learned potential took the relaxation's first steps, and DFT finished it. No distortion of lower symmetry was looked for, except any that an order of spins or orbitals brings, so the crystal may be unstable against one.", "The hull is built from a list of measured and predicted phases of these elements, in the same method. Most of those were relaxed by a learned potential and then loosely by DFT, which in a few left the potential's cell as it was.", "Our list of phases has no other structure of this formula, so none was compared.", "The gap in r²SCAN is typically 20 to 30% too narrow, by our tests."], "structure": {"cell": {"a": 10.445, "c": 12.086}, "sites": [["Na", "18b", 0.0231, 0.4804, 0], ["P", "6a", 0, 0, 0.0174], ["Se", "18b", 0.102, 0.2319, 0.0784], ["S", "6a", 0, 0, 0.349]], "relaxed_in": "r²SCAN", "before_relaxation": {"source": "a guess, made by putting other elements into another crystal's structure, and relaxing or resizing it with learned potentials", "space_group": "R3c", "cell": {"a": 10.429, "c": 12.099}, "sites": [["Na", "18b", 0.0222, 0.4776, 0], ["P", "6a", 0, 0, 0.0185], ["Se", "18b", 0.1, 0.2319, 0.0793], ["S", "6a", 0, 0, 0.3503]]}}, "values": {"formation_energy_eV_per_atom": -0.949, "energy_above_hull_meV_per_atom": 0, "cohesive_energy_eV_per_atom": 3.09, "band_gap_eV": 1.71, "gap_is_direct": true, "least_direct_gap_eV": 1.71, "density_g_per_cm3": 3.22, "volume_Å3_per_atom": 23.79, "magnetic_order": "none", "dimensions_of_bonding": 3, "is_polar": true, "nearest_neighbours_Å": {"P–S": 2.04, "P–Se": 2.23, "Na–S": 2.83}, "neighbours": {"Na": "1 S at 2.83 Å and 5 Se at 2.98 to 3.23 Å", "P": "1 S at 2.04 Å and 3 Se at 2.23 Å", "Se": "1 P at 2.23 Å and 5 Na at 2.98 to 3.23 Å", "S": "1 P at 2.04 Å and 3 Na at 2.83 Å"}, "shortest_distances_of_other_pairs_Å": {"Na–P": 3.6, "Na–Na": 3.63}, "lowest_mixture_of_other_formulas": [{"formula": "Na3PSe4", "space_group": "P-42_1c", "share_of_atoms": 0.75, "formation_energy_eV_per_atom": -0.912, "structure_is_by_analogy": true}, {"formula": "Na3PS4", "space_group": "P-42_1c", "share_of_atoms": 0.25, "formation_energy_eV_per_atom": -1.055, "structure_is_from": "the Materials Project"}], "energy_above_that_mixture_meV_per_atom": -2}, "notes_on_the_results": {"notes": ["Through its 5 Se and 1 S, Na shares edges with 6 Na and 2 P, and corners with 10 Na (Na–S/Se–Na 120 to 153°) and 2 P. Through its 3 Se and 1 S, P shares edges with 6 Na, and corners with 6 Na.", "The formation energy is relative to bcc Na, black P (measured enthalpies usually start from red P or else from white P, which lies higher), trigonal Se and orthorhombic S₈.", "The relaxed crystal is itself among the listed phases, one built by analogy with a form of Na₃PO₃S.", "No moments survive from a start with parallel spins.", "The band gap is direct, at Γ."]}, "run_times": {"relaxation_and_ground_state": ["The learned potential PET-MAD, first guess at the structure, which DFT may not use (16 atoms): 15 s on 4 vCPUs (AMD EPYC).", "r²SCAN single point, 2 runs (16 atoms): 34 s (108 k-points) and 37 s (32 k-points, spin-polarised) on 4 vCPUs (Intel Xeon).", "r²SCAN relaxation (16 atoms, 32 k-points, 5 steps): 38 s on 4 vCPUs (Intel Xeon).", "r²SCAN single point with band energies, 2 runs (16 atoms, 32 k-points): 15 s (bands at 3 k-points) and 39 s (bands at 23 k-points) on 4 vCPUs (Intel Xeon).", "Together these used 12 vCPU-minutes."]}}